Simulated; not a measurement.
{"formula": "HgZnS2", "space_group": "Pmn2_1", "property": "elastic stiffness", "method": {"name": "r²SCAN, from the stresses under strains of about 1% with the atoms relaxed, at 0 K", "program": "dft", "known_error": "In our tests of r²SCAN on semiconductors and insulators without moments, the bulk modulus was typically 6% from the measured one (167 crystals), and the shear modulus 4%, mostly too high (57)."}, "notes": ["The constants are the independent ones, in Voigt's notation, with x along a and y in the plane of a and b.", "The first three moduli are a polycrystal's, as Hill's means of Reuss's and Voigt's bounds, and they give the sound speeds and the Debye temperature. The hydrostatic bulk modulus is a single crystal's, in the limit of zero pressure. The minimum conductivity is Cahill's estimate of what vibrations alone would carry in the same solid fully disordered, at high temperature, and isn't the crystal's.", "An elastically stable crystal can still have unstable vibrations.", "The values leave out spin–orbit coupling."], "caution": "The crystal's structure or ground state is in some doubt; see the notes after the results.", "structure": {"cell": {"a": 3.957, "b": 7.012, "c": 6.495}, "sites": [["Hg", "2a", 0, 0.1002, 0], ["Zn", "2a", 0, 0.4212, 0.4962], ["S", "2a", 0, 0.1066, 0.6062], ["S", "2a", 0, 0.4409, 0.1331]], "relaxed_in": "r²SCAN", "starting_structure": "a calculated one from the Alexandria database"}, "values": {"bulk_modulus_GPa": 66.5, "shear_modulus_GPa": 23.1, "young_modulus_GPa": 62.0, "poisson_ratio": 0.34, "elastically_stable": true, "elastic_constants_GPa": {"C11": 94.6, "C12": 56.9, "C13": 41.8, "C22": 107, "C23": 44.4, "C33": 113, "C44": 19.7, "C55": 18.4, "C66": 23.3}, "density_g_per_cm3": 6.08, "hydrostatic_bulk_modulus_GPa": 66.4, "bulk_modulus_bounds_GPa": [66.4, 66.7], "shear_modulus_bounds_GPa": [22.5, 23.7], "universal_anisotropy_index": 0.28, "bulk_over_shear_modulus": 2.88, "young_moduli_along_x_y_z_GPa": [60.8, 68.6, 89.1], "linear_compressibilities_along_x_y_z_per_TPa": [5.84, 4.14, 5.08], "longitudinal_sound_speed_km_per_s": 4.0, "transverse_sound_speed_km_per_s": 1.95, "mean_sound_speed_km_per_s": 2.19, "debye_temperature_K": 231, "minimum_lattice_thermal_conductivity_W_per_m_K": 0.55}, "ground_state": {"method": "r²SCAN", "program": "dft", "energy_above_hull_meV_per_atom": 39, "magnetic_order": "none"}, "notes_on_the_results": {"notes": ["The remaining notes are on the crystal's structure and ground state.", "Another structure of this formula, one built by analogy in space group P-4m2, lies 5 meV per atom below the crystal.", "Without spin–orbit coupling, a narrow gap in r²SCAN of a compound of Sb, Te, Hg or Tl can be too wide as well as too narrow."]}, "run_times": {"this_property": ["r²SCAN relaxation in a fixed cell for the elastic constants, 7 runs (8 atoms, 300 k-points): from 13 s to 43 s (both of those: 5 steps) on 16 vCPUs, summing to 3.0 min."]}}